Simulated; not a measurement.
{"formula": "C15H18FeLiN", "space_group": "P-1", "property": "effective masses", "method": {"name": "r²SCAN+rVV10 without spin–orbit coupling or phonons, as the bare bands' conductivity masses, averaged over each edge's carriers at 300 K", "program": "The DFT code and BoltzTraP2 26.3.1"}, "notes": ["A carrier's mass is the harmonic mean over directions.", "The distance to the next band is the least at one k-point, among the states within 0.1 eV of the edge.", "A density-of-states mass gives the effective density of states at 300 K, and can lie under the conductivity mass where a band isn't parabolic.", "Values are capped at 50 mₑ. A heavier mass is only rough, and the interpolation's noise can make it far too light.", "Coordinates of k are in the reciprocal axes of the conventional cell.", "The remaining notes are on the crystal's structure and ground state.", "In a crystal of molecules, the gap in r²SCAN+rVV10 was typically 35 to 45% narrower than by G₀W₀ in our tests."], "structure": {"cell": {"a": 7.289, "b": 9.165, "c": 9.719, "alpha": 95.27, "beta": 109.15, "gamma": 101.38}, "sites": [["Li", "2i", 0.064, 0.1141, 0.464], ["Fe", "2i", 0.3115, 0.2624, 0.7478], ["C", "2i", 0.0198, 0.2491, 0.727], ["C", "2i", 0.0409, 0.2142, 0.1857], ["C", "2i", 0.0371, 0.1037, 0.6708], ["C", "2i", 0.1225, 0.6506, 0.6908], ["C", "2i", 0.1507, 0.3003, 0.8773], ["C", "2i", 0.1875, 0.0675, 0.7944], ["C", "2i", 0.2539, 0.1853, 0.9204], ["C", "2i", 0.2591, 0.924, 0.7851], ["C", "2i", 0.3883, 0.6629, 0.1672], ["C", "2i", 0.3991, 0.9227, 0.6959], ["C", "2i", 0.4129, 0.9471, 0.2505], ["C", "2i", 0.4124, 0.3932, 0.6152], ["C", "2i", 0.4298, 0.2411, 0.5873], ["C", "2i", 0.4506, 0.7957, 0.2767], ["C", "2i", 0.4745, 0.5477, 0.2326], ["N", "2i", 0.0768, 0.7967, 0.7172], ["H", "2i", -0.0161, 0.5626, 0.6555], ["H", "2i", 0.0413, 0.7571, 0.9211], ["H", "2i", 0.0788, 0.6869, 0.3354], ["H", "2i", 0.0781, 0.1071, 0.164], ["H", "2i", 0.1787, 0.3026, 0.2384], ["H", "2i", 0.1695, 0.4058, 0.946], ["H", "2i", 0.1853, 0.6459, 0.6037], ["H", "2i", 0.2267, 0.624, 0.7908], ["H", "2i", 0.2998, 0.6554, 0.0521], ["H", "2i", 0.313, 0.9208, 0.5791], ["H", "2i", 0.3413, 0.9072, 0.8981], ["H", "2i", 0.3101, 0.9722, 0.305], ["H", "2i", 0.3677, 0.1895, 0.0266], ["H", "2i", 0.3318, 0.4531, 0.5344], ["H", "2i", 0.3326, 0.9411, 0.1322], ["H", "2i", 0.3693, 0.1669, 0.481], ["H", "2i", 0.4486, 0.8174, 0.7009], ["H", "2i", 0.46, 0.4368, 0.1756]], "relaxed_in": "r²SCAN+rVV10", "starting_structure": "a measured one from the Crystallography Open Database"}, "values": {"electron_mass_mₑ": 11, "electron_masses_by_direction_mₑ": {"at 5° from a": 4.6, "at 17° from [111]": 30, "at 9° from [01−1]": 36}, "electron_density_of_states_mass_mₑ": 9.8, "effective_density_of_conduction_states_at_300_K_per_cm3": 7.7e+20, "conduction_bottom_at": "near k = (0.47, 0.37, −0.28)", "distance_to_the_next_conduction_band_eV": 0.01, "hole_mass_mₑ": "over 50", "hole_masses_by_direction_mₑ": {"along [111]": 33, "at 8° from [11−1]": "over 50", "at 18° from [1−10]": "over 50"}, "hole_density_of_states_mass_mₑ": 18, "effective_density_of_valence_states_at_300_K_per_cm3": 2e+21, "valence_top_at": "zone-boundary point k = (0, 0, 0.5)", "distance_to_the_next_valence_band_eV": 0.08}, "ground_state": {"method": "r²SCAN+rVV10", "program": "dft", "energy_above_hull_meV_per_atom": 184, "magnetic_order": "none"}, "notes_on_the_results": {"notes": ["The valence band comes within 0.02 eV of its top at a point near k = (0.47, 0.37, −0.28) too.", "Holes, whose edge lies at the zone-boundary point k = (0, 0, 0.5): 33.4 mₑ along [111], 540 at 8° from [11−1] and 670 at 18° from [1−10], with a harmonic mean of 90. Their band comes within 0.02 eV of that edge at a point near k = (0.47, 0.37, −0.28), where the gap counts as direct. Their density-of-states mass, with all bands and valleys, is 18.2 mₑ. At the edge's own wavevector, the next band lies 0.13 eV lower. Among the states within 0.1 eV of the edge, that vertical distance falls to about 0.08 eV.", "The remaining notes are on the crystal's structure and ground state.", "Its volume ends 6% smaller than in the measured structure from which it began. The calculation leaves out thermal and zero-point expansion."], "on_the_method": {"known_error": "We have no test on crystals of molecules or on bands as narrow as its electrons' and holes', whose masses depend strongly on the functional, and whose real carriers often hop as small polarons."}}, "run_times": {"this_property": ["r²SCAN+rVV10 single point with band energies, 5 runs (72 atoms, 18 k-points): from 10 s (bands at 1 k-point) to 2.3 min (bands at 320 k-points) on 16 vCPUs, summing to 4.5 min.", "BoltzTraP2, band interpolation and Boltzmann transport (72 atoms, 10 bands, 310 irreducible k-points): 4 s on 4 vCPUs (AMD EPYC).", "Together these used 73 vCPU-minutes."]}}